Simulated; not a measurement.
{"formula": "Zr4Au2In5", "space_group": "P2/m", "property": "orbital make-up of the electronic states", "method": {"name": "r²SCAN, with Löwdin's projections of the states", "program": "our DFT code", "known_error": "In our tests on 61 crystals, our DFT code and VASP agreed within 0.05 eV on a centre and 1 point on a share nine times in ten, but another choice of orbitals often changes a share by 10 to 60% of itself, and typically moves a centre by 0.1 eV, or by 0.3 for an early metal's d and 0.7 for a metal's p."}, "notes": ["Our DFT code projects the states on free atoms' orbitals, made orthogonal by Löwdin's method, and our own script averages over energy, so counts and shares are approximate.", "A shell's centre is the mean energy of the middle 80% of its filled states, over all its element's atoms, and its marks are the means around their 10% and 90% points. Its count includes its share of the bonds, so a formally empty shell has one too.", "Energies are from the Fermi level, and states are counted down to −12 eV, or −17 for Zr 4d, In 5s and In 5p. A shell may have gaps between its marks, so its centre is a mean and needn't be a level. Weight in a distant band can pull a mark far out, and the centre too.", "Densities of states are of both spins, and are converged to about 5%, except beside narrow peaks and in dips. Those at the Fermi level are averaged over about 0.1 eV, so beside a steep edge they take in its tail.", "The rest of the states lies in shells that aren't named, such as most elements' outer s, or in no orbital, as between the atoms. Most metals' empty p shells aren't projected on, so their neighbours' counts and shares take in part of that weight.", "These states are calculated without spin–orbit coupling, which would split Au 5d and In 5p."], "values": {"filled_shells": {"Zr 4d": {"electrons_per_atom": 3.1, "centre_eV": -1.8, "lower_mark_eV": -5.6, "upper_mark_eV": -0.3}, "Au 5d": {"electrons_per_atom": 9.5, "centre_eV": -5.23, "lower_mark_eV": -6.3, "upper_mark_eV": -3.8}, "In 5s": {"electrons_per_atom": 1.1, "centre_eV": -5.93, "lower_mark_eV": -8.6, "upper_mark_eV": -2.5}, "In 5p": {"electrons_per_atom": 2.2, "centre_eV": -2.92, "lower_mark_eV": -7.0, "upper_mark_eV": -0.6}}, "states_at_the_fermi_level_per_eV_per_atom": 0.5, "mean_states_per_eV_per_atom_in_ranges_from_the_fermi_level": {"−1.5 to 0 eV": 0.69, "−0.3 to 0 eV": 0.65, "0 to 0.3 eV": 0.45, "0 to 1.5 eV": 0.49}, "shares_at_the_fermi_level_percent": {"Zr 4d": 67, "In 5p": 20, "Au 5d": 4, "In 5s": 2, "the rest": 8}, "states_at_the_fermi_level_per_eV_per_atom_of_its_element": {"Zr 4d": 0.92, "Au 5d": 0.1, "In 5s": 0.021, "In 5p": 0.21}}, "structure": {"cell": {"a": 7.581, "b": 3.156, "c": 9.846, "beta": 94.39}, "sites": [["Zr", "2m", 0.2339, 0, 0.5551], ["Zr", "2m", 0.3327, 0, 0.1176], ["Au", "2n", 0.438, 0.5, 0.3629], ["In", "1b", 0, 0.5, 0], ["In", "2n", 0.0594, 0.5, 0.3058], ["In", "2n", 0.3138, 0.5, 0.8396]], "relaxed_in": "r²SCAN", "starting_structure": "a calculated one from the Alexandria database"}, "ground_state": {"method": "r²SCAN", "program": "our DFT code", "energy_above_hull_meV_per_atom": 55, "magnetic_order": "none"}, "notes_on_the_results": {"notes": ["Within 1.5 eV of the Fermi level the density of states, per eV and atom and averaged over about 0.1 eV, is highest (0.86) at −0.40 eV. It stays above half of that from −2.43 to +0.28 eV, which reaches beyond those 1.5 eV. Within 1.5 eV of the Fermi level it is lowest (0.40) at +0.55 eV."]}, "run_times": {"this_property": ["Our DFT code, r²SCAN single point with density of states (11 atoms, 220 k-points, 1,323-point k-mesh for the density of states): 43 s on 16 vCPUs (AMD EPYC)."]}}